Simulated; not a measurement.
{"series": "Crystals of M(C5H8N2)(CO)5 (C5H8N2 is Cn1[c-][n+](C)cc1)", "what_changes": "the metal M, or the crystal's form", "about": "These values are gathered from the members' own records, and the series may have further members that aren't given here. A pair of members is compared in the methods that have both. The methods disagree on it if two put it in opposite orders, each by more than any stated margin, and it's otherwise too close to tell if one is within that margin. Signs are counted likewise. A percentage is null where the mean size is within the margin. Agreement between methods doesn't show that they're right.", "quantities": [{"quantity": "the static energy of sublimation, in kJ/mol", "methods_and_checks": ["Plane-wave PAW DFT in VASP 6.6.1, at 520 eV, without spin–orbit coupling. rev-vdW-DF2 relaxed the crystal, with its cell and in its starting symmetry unless a mode at Γ proved clearly unstable, and the free molecule. r²SCAN-D4, r²SCAN+rVV10 and, in all but the dearest crystals, PBE0-D4 are single points on those structures. The compound is taken to stay this crystal and to evaporate whole: melting, other crystal forms, the loss of a ligand and decomposition weren't calculated, so a value doesn't show that it can be sublimed. In a check against measurements, rev-vdW-DF2 met our marks for enthalpies and temperatures, but missed our mark for changes between like compounds. They're mostly halides, carbonyls, cyclopentadienyls and β-diketonates, with no amide or alkoxide. Some vibrations, single points and gases' shapes were redone after its first scores. On 69 measured crystals the enthalpy's mean error was 13% in rev-vdW-DF2, 13% in r²SCAN-D4, 19% in r²SCAN+rVV10 and 11% in PBE0-D4, with biases of +8%, +3%, +17% and +3%. Part of that is the measurements', as two of one compound differ by 13% on average, in the 39 that have several. In rev-vdW-DF2 the change between 92 like pairs was off by 14 kJ/mol (81% of its mean size), with the right sign in 40 of the 53 changes of 10 kJ/mol or more. On 29, the kelvins at which a measured pressure is reached were off by 8%, 12%, 8% and 12%, in that order of methods, and the pressures by a mean 1.0, 1.6, 1.0 and 1.7 powers of ten. For the 16 metal-organics, hypothetical packings included, log10 of the calculated pressure over the measured one averaged +1.2, +1.9, +0.1 and +2.4, and 9 M(acac)3's entropies of sublimation were 12 to 20% too high, which r²SCAN+rVV10's high enthalpies offset. Hypothetical packings were off by 24% in 25 enthalpies and 15% in 6 temperatures, in rev-vdW-DF2. The worst temperature, ZrBr4's, was off by -44%."], "members": [{"member": "Cr(C5H8N2)(CO)5 in Cc, COD 4114805", "rev-vdW-DF2": 108.8, "r²SCAN-D4": 106.2, "r²SCAN+rVV10": 117.8, "PBE0-D4": 103.3}, {"member": "Mo(C5H8N2)(CO)5 in Cc, hypothetical, packed as its analogue in COD 4114805", "rev-vdW-DF2": 111.0, "r²SCAN-D4": 106.9, "r²SCAN+rVV10": 120.5, "PBE0-D4": 104.0}, {"member": "W(C5H8N2)(CO)5 in Cc, hypothetical, packed as its analogue in COD 4114805", "rev-vdW-DF2": 113.7, "r²SCAN-D4": 111.0, "r²SCAN+rVV10": 123.7, "PBE0-D4": 110.5}], "agreement": {"margin": 2.0, "all methods": {"on_each_member's_sign": {"agree": 3, "disagree": 0}, "on_each_pair's_order": {"agree": 2, "disagree": 0, "too_close_to_tell": 1}}, "r²SCAN-D4 against rev-vdW-DF2": {"on_each_member's_sign": {"agree": 3, "disagree": 0}, "on_each_pair's_order": {"agree": 2, "disagree": 0, "too_close_to_tell": 1}, "mean_difference": -3.13, "mean_absolute_difference_as_percent_of_the_mean_size": 2.8, "mean_absolute_difference_in_changes_between_members_as_percent_of_their_mean_size": 30.6}, "r²SCAN+rVV10 against rev-vdW-DF2": {"on_each_member's_sign": {"agree": 3, "disagree": 0}, "on_each_pair's_order": {"agree": 3, "disagree": 0}, "mean_difference": 9.5, "mean_absolute_difference_as_percent_of_the_mean_size": 8.5, "mean_absolute_difference_in_changes_between_members_as_percent_of_their_mean_size": 20.4}, "PBE0-D4 against rev-vdW-DF2": {"on_each_member's_sign": {"agree": 3, "disagree": 0}, "on_each_pair's_order": {"agree": 2, "disagree": 0, "too_close_to_tell": 1}, "mean_difference": -5.23, "mean_absolute_difference_as_percent_of_the_mean_size": 4.7, "mean_absolute_difference_in_changes_between_members_as_percent_of_their_mean_size": 77.6}}}, {"quantity": "the temperature at which the crystal's vapour pressure is 133 Pa, in K", "methods_and_checks": ["Plane-wave PAW DFT in VASP 6.6.1, at 520 eV, without spin–orbit coupling. rev-vdW-DF2 relaxed the crystal, with its cell and in its starting symmetry unless a mode at Γ proved clearly unstable, and the free molecule. r²SCAN-D4, r²SCAN+rVV10 and, in all but the dearest crystals, PBE0-D4 are single points on those structures. The compound is taken to stay this crystal and to evaporate whole: melting, other crystal forms, the loss of a ligand and decomposition weren't calculated, so a value doesn't show that it can be sublimed. Every method shares rev-vdW-DF2's harmonic vibrations. The crystal has no thermal expansion or disorder, which overstates the entropy of sublimation and the pressure. The gas is ideal, with one conformer and any mirror image. Above its melting point the real pressure is the liquid's, which is lower. In a check against measurements, rev-vdW-DF2 met our marks for enthalpies and temperatures, but missed our mark for changes between like compounds. They're mostly halides, carbonyls, cyclopentadienyls and β-diketonates, with no amide or alkoxide. Some vibrations, single points and gases' shapes were redone after its first scores. On 69 measured crystals the enthalpy's mean error was 13% in rev-vdW-DF2, 13% in r²SCAN-D4, 19% in r²SCAN+rVV10 and 11% in PBE0-D4, with biases of +8%, +3%, +17% and +3%. Part of that is the measurements', as two of one compound differ by 13% on average, in the 39 that have several. In rev-vdW-DF2 the change between 92 like pairs was off by 14 kJ/mol (81% of its mean size), with the right sign in 40 of the 53 changes of 10 kJ/mol or more. On 29, the kelvins at which a measured pressure is reached were off by 8%, 12%, 8% and 12%, in that order of methods, and the pressures by a mean 1.0, 1.6, 1.0 and 1.7 powers of ten. For the 16 metal-organics, hypothetical packings included, log10 of the calculated pressure over the measured one averaged +1.2, +1.9, +0.1 and +2.4, and 9 M(acac)3's entropies of sublimation were 12 to 20% too high, which r²SCAN+rVV10's high enthalpies offset. Hypothetical packings were off by 24% in 25 enthalpies and 15% in 6 temperatures, in rev-vdW-DF2. The worst temperature, ZrBr4's, was off by -44%."], "members": [{"member": "Cr(C5H8N2)(CO)5 in Cc, COD 4114805", "rev-vdW-DF2": 360.0, "r²SCAN-D4": 351.0, "r²SCAN+rVV10": 391.0, "PBE0-D4": 341.0}, {"member": "Mo(C5H8N2)(CO)5 in Cc, hypothetical, packed as its analogue in COD 4114805", "rev-vdW-DF2": 353.0, "r²SCAN-D4": 339.0, "r²SCAN+rVV10": 385.0, "PBE0-D4": 329.0}, {"member": "W(C5H8N2)(CO)5 in Cc, hypothetical, packed as its analogue in COD 4114805", "rev-vdW-DF2": 362.0, "r²SCAN-D4": 353.0, "r²SCAN+rVV10": 396.0, "PBE0-D4": 351.0}], "agreement": {"margin": 5.0, "all methods": {"on_each_member's_sign": {"agree": 3, "disagree": 0}, "on_each_pair's_order": {"agree": 2, "disagree": 0, "too_close_to_tell": 1}}, "r²SCAN-D4 against rev-vdW-DF2": {"on_each_member's_sign": {"agree": 3, "disagree": 0}, "on_each_pair's_order": {"agree": 2, "disagree": 0, "too_close_to_tell": 1}, "mean_difference": -10.7, "mean_absolute_difference_as_percent_of_the_mean_size": 3.0, "mean_absolute_difference_in_changes_between_members_as_percent_of_their_mean_size": 55.6}, "r²SCAN+rVV10 against rev-vdW-DF2": {"on_each_member's_sign": {"agree": 3, "disagree": 0}, "on_each_pair's_order": {"agree": 2, "disagree": 0, "too_close_to_tell": 1}, "mean_difference": 32.3, "mean_absolute_difference_as_percent_of_the_mean_size": 9.0, "mean_absolute_difference_in_changes_between_members_as_percent_of_their_mean_size": 33.3}, "PBE0-D4 against rev-vdW-DF2": {"on_each_member's_sign": {"agree": 3, "disagree": 0}, "on_each_pair's_order": {"agree": 2, "disagree": 0, "too_close_to_tell": 1}, "mean_difference": -18.0, "mean_absolute_difference_as_percent_of_the_mean_size": 5.0, "mean_absolute_difference_in_changes_between_members_as_percent_of_their_mean_size": 144.4}}}]}